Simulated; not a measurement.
{"formula": "LiTi2O4", "space_group": "Fd-3m", "property": "the optical frequencies, with the atoms that move in each", "method": {"name": "lattice dynamics at Γ, starting from the crystal as relaxed in revPBE+D3", "program": "our DFT code", "run_in": "revPBE+D3", "as_run": ["Our DFT code calculated the vibrations at Γ by perturbation theory in revPBE+D3, for the relaxed crystal."], "in_general": "The harmonic frequencies at the zone centre of the primitive cell are calculated in the ground state's own method and magnetic order, for a metal or an insulator. They leave out the longitudinal shift, anharmonicity and the rest of the zone, so they can't show that a crystal is stable. Against 15 or more crystals' measurements, r²SCAN's and HSE06's highest frequency was typically 2 or 3% off, more if soft. Our DFT code gives the force constants, or VASP the forces on displaced atoms, from which our own scripts take them. The scripts impose the crystal's symmetry and the acoustic sum rule, and find the modes."}, "notes": ["Our DFT code calculated the vibrations at Γ by perturbation theory in revPBE+D3, for the relaxed crystal."], "values": {"lowest_optical_vibration_at_Γ_in_cm⁻¹": 112, "highest_vibration_at_Γ_without_the_longitudinal_shift_in_cm⁻¹": 635}, "structure": {"origin_choice": 2, "cell": {"a": 8.342}, "sites": [["Li", "8a", 0.125, 0.125, 0.125], ["Ti", "16d", 0.5, 0.5, 0.5], ["O", "32e", 0.2609, 0.2609, 0.2609]], "relaxed_in": "revPBE+D3", "starting_structure": "a measured one from the Crystallography Open Database"}, "notes_on_the_results": {"notes": ["Optical vibrations at Γ in cm⁻¹, each with the element that has the largest share of its kinetic energy: 112 (×3, 89% Ti), 209 (×2, 100% Ti), 281 (×3, 64% Ti), 364 (×2, 100% O), 372 (×3, 89% O), 379 (×3, 77% Li), 389 (×3, 53% O), 403 (×3, 100% O), 435 (×3, 47% Li), 476 (×2, 100% O), 486 (×3, 78% O), 504 (77% Ti), 541 (×3, 99% O), 572 (×3, 61% O), 605 (77% O), 635 (100% O).", "Each element's frequency in cm⁻¹, if one of its atoms moved in every primitive cell, all in step, with the other atoms held, as a root mean square over sites and directions: Li 395, Ti 314 and O 452. The root mean square of all the frequencies at Γ, with the three acoustic ones as zero, is 409 cm⁻¹."]}, "run_times": {"this_calculation": ["Our DFT code, revPBE+D3 DFPT Γ-point phonons with their ground state (14 atoms, 9×9×9 k-mesh): 3.1 min on 16 vCPUs (AMD EPYC)."]}}